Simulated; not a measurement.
{"formula": "RhRuSe4", "space_group": "P2_1/c", "property": "relaxed structure and formation energy", "method": {"name": "r²SCAN", "program": "dft", "known_error": "On compounds other than oxides and halides in our tests, it missed measured formation enthalpies by 0.06 eV per atom and volumes by 1.6% on average. Its competing phases and elements may have used any of our builds. Put on one zero, their energies agreed within 0.13 meV per atom in nine of ten, but about one magnetic run in fifty ended in another state."}, "notes": ["A learned potential took the relaxation's first steps, and DFT finished it. No distortion of lower symmetry was looked for, except any that an order of spins or orbitals brings, so the crystal may be unstable against one.", "The hull is built from a list of measured and predicted phases of these elements, in the same method. Most of those were relaxed by a learned potential and then loosely by DFT, which in a few left the potential's cell as it was.", "In our tests the cohesive energies of 22 transition metals missed by 0.4 eV per atom on average, and a compound carries its elements' errors in proportion.", "The states at the Fermi level are averaged over about 0.1 eV.", "A label such as Se1 counts that element's sites, in the structure's order.", "The formation energy is relative to fcc Rh, hcp Ru and trigonal Se.", "Our list of phases has no other structure of this formula, so none was compared."], "values": {"formation_energy_eV_per_atom": -0.482, "energy_above_hull_meV_per_atom": 38, "cohesive_energy_eV_per_atom": 4.12, "band_gap_eV": 0.0, "states_at_fermi_level_per_eV_per_atom": 0.55, "unenhanced_sommerfeld_coefficient_mJ_per_K2_per_mol_of_atoms": 1.3, "density_g_per_cm3": 7.97, "volume_Å3_per_atom": 18.06, "magnetic_order": "none", "dimensions_of_bonding": 3, "is_polar": false, "nearest_neighbours_Å": {"Ru–Se": 2.47, "Rh–Se": 2.51}, "neighbours": {"Rh": "6 Se (4 at 2.51 and 2 at 2.52 Å) [RhSe₆ octahedron, angles 85 to 95°]", "Ru": "6 Se (2 at 2.47 and 4 at 2.48 Å) [RuSe₆ octahedron, angles 85 to 95°]", "Se1": "1 Ru at 2.47 Å, 2 Rh at 2.51 Å and 1 Se at 2.54 Å", "Se2": "2 Ru at 2.48 Å, 1 Rh at 2.52 Å and 1 Se at 2.55 Å"}, "lowest_mixture_of_other_formulas": [{"formula": "RhSe2", "space_group": "Pnma", "share_of_atoms": 0.5, "formation_energy_eV_per_atom": -0.517, "structure_is_from": "the Materials Project"}, {"formula": "RuSe2", "space_group": "Pa-3", "share_of_atoms": 0.5, "formation_energy_eV_per_atom": -0.524, "structure_is_from": "the Materials Project"}], "energy_above_that_mixture_meV_per_atom": 38}, "structure": {"cell": {"a": 5.995, "b": 6.011, "c": 6.012, "beta": 90.01}, "sites": [["Rh", "2a", 0, 0, 0], ["Ru", "2d", 0.5, 0, 0.5], ["Se", "4e", 0.1254, 0.1209, 0.6203], ["Se", "4e", 0.3812, 0.6241, 0.6244]], "relaxed_in": "r²SCAN", "before_relaxation": {"source": "a calculated one from the Alexandria database", "space_group": "P2_1/c", "cell": {"a": 6.038, "b": 6.051, "c": 6.051, "beta": 90.02}, "sites": [["Rh", "2a", 0, 0, 0], ["Ru", "2d", 0.5, 0, 0.5], ["Se", "4e", 0.1259, 0.1211, 0.6202], ["Se", "4e", 0.3813, 0.6246, 0.6248]]}}, "notes_on_the_results": {"notes": ["Through its 6 Se, Rh shares corners with 4 Rh (Rh–Se–Rh 116°) and 8 Ru. Through its 6 Se, Ru shares corners with 8 Rh and 4 Ru (Ru–Se–Ru 118°).", "No lower state came from starting with parallel or opposed spins. The first, coarse run had moments, which died in the relaxation."]}, "run_times": {"relaxation_and_ground_state": ["The learned potential PET-MAD, first guess at the structure, which DFT may not use (12 atoms): 13 s on 4 vCPUs (Intel Xeon).", "r²SCAN single point, 4 runs (12 atoms): from 12 s (150 k-points, light settings) to 35 s (48 k-points, spin-polarised) on 4 vCPUs, summing to 83 s.", "r²SCAN single point, 9 runs: from 8 s (12 atoms, 150 k-points, spin-polarised, light settings) to 33 s (24 atoms, 75 k-points, spin-polarised, light settings) on 16 vCPUs (AMD EPYC), summing to 2.9 min.", "r²SCAN relaxation, 2 runs (12 atoms, 180 k-points, spin-polarised): 36 s (5 steps) and 42 s (6 steps) on 16 vCPUs (AMD EPYC).", "r²SCAN single point with band energies (12 atoms, 200 k-points, bands at 311 k-points): 18 s on 16 vCPUs (AMD EPYC).", "Together these used 78 vCPU-minutes."]}}